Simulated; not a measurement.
{"formula": "Ca", "space_group": "Fm-3m", "property": "the elastic constants, and the bulk, shear and Young's moduli", "method": {"name": "small strains, starting from the crystal as relaxed in BEEF-vdW", "program": "VASP 6.6.1", "run_in": "BEEF-vdW", "as_run": ["VASP strained the relaxed crystal, in BEEF-vdW."], "in_general": "The cell is strained slightly along each independent direction, its atoms are relaxed, and the elastic constants are read from the stresses, in the ground state's own method and magnetic order. The moduli are Hill's means for a dense polycrystal at 0 K. They say how a perfect crystal gives at first, and nothing of when it yields or breaks. Our DFT code, VASP or ABINIT gives the forces and stresses, and our own scripts fit the constants to them. Outside our DFT code they also relax the atoms, and they correct VASP's stress for its cutoff."}, "notes": ["VASP strained the relaxed crystal, in BEEF-vdW."], "caution": "Some of these results are doubtful; see the notes after them.", "structure": {"cell": {"a": 5.563}, "sites": [["Ca", "4a", 0, 0, 0]], "relaxed_in": "BEEF-vdW", "starting_structure": "a measured one from the Crystallography Open Database"}, "values": {"bulk_modulus_in_GPa": 17, "shear_modulus_in_GPa": 8, "Young's_modulus_in_GPa": 21}, "notes_on_the_results": {"notes": ["Elastic constants in GPa (atoms relaxed under strains of about 2%): C₁₁ = 21.5, C₁₂ = 14.0, C₄₄ = 14.3.", "A polycrystal, by Hill's mean: bulk modulus 16.5 GPa, shear modulus 8.4 GPa, Young's modulus 21.5 GPa, Poisson's ratio 0.28. The crystal is so anisotropic that the mean is only a rough guide, since Reuss's and Voigt's bounds put the shear modulus between 6.7 and 10.1 GPa."]}, "run_times": {"this_calculation": ["The learned potential PET-OMat, finite-difference Hessian to precondition DFT's relaxation, 2 runs (1 atom): 1 s each on 4 vCPUs (AMD EPYC).", "VASP, BEEF-vdW relaxation in a fixed cell for the elastic constants, 2 runs (1 atom, 21×21×21 k-mesh, 1 step): 62 to 92 s each on 16 vCPUs.", "Together these used 41 vCPU-minutes."]}}